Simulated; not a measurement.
{"formula": "LiLa2HO3", "space_group": "Immm", "property": "orbital make-up of the electronic states", "method": {"name": "r²SCAN, with Löwdin's projections of the states", "program": "our DFT code", "known_error": "In our tests on 61 crystals, our DFT code and VASP agreed within 0.05 eV on a centre and 1 point on a share nine times in ten, but another choice of orbitals often changes a share by 10 to 60% of itself, and typically moves a centre by 0.1 eV, or by 0.3 for an early metal's d and 0.7 for a metal's p."}, "notes": ["Our DFT code projects the states on free atoms' orbitals, made orthogonal by Löwdin's method, and our own script averages over energy, so counts and shares are approximate.", "A shell's centre is the mean energy of the middle 80% of its filled states, over all its element's atoms, and its marks are the means around their 10% and 90% points. Its count includes its share of the bonds, so a formally empty shell has one too.", "What a shell has below the lowest energy that is counted, as in the 2s bands of N, O and F, is left out, so its count can be short.", "Energies are from the valence-band top, and states are counted down to −12 eV. A shell may have gaps between its marks, so its centre is a mean and needn't be a level. Weight in a distant band can pull a mark far out, and the centre too.", "The shares of the highest filled and the lowest empty state are means over any states that are degenerate with them. Those within 0.3 eV can differ, since a flatter band nearby can outweigh that state.", "The rest of the states lies in shells that aren't named, such as most elements' outer s, or in no orbital, as between the atoms. Most metals' empty p shells aren't projected on, so their neighbours' counts and shares take in part of that weight.", "The d shell of La is wide enough to take in part of the neighbours' states, so its weight in the filled states can be too high.", "The f shell of La is empty in the free atom, so its count is mixed in from other states, and its weight in the filled states depends much on the projection.", "r²SCAN puts the empty f levels of La too low, so their share of the lowest empty states can be too high.", "The remaining notes are on the crystal's structure and ground state.", "The gap in r²SCAN is typically 20 to 30% too narrow, by our tests."], "structure": {"cell": {"a": 3.569, "b": 3.77, "c": 12.906}, "sites": [["Li", "2a", 0, 0, 0], ["La", "4i", 0, 0, 0.3636], ["O", "2d", 0.5, 0, 0.5], ["O", "4i", 0, 0, 0.1768], ["H", "2b", 0, 0.5, 0.5]], "relaxed_in": "r²SCAN", "starting_structure": "a calculated one from the Materials Project"}, "values": {"filled_shells": {"La 5d": {"electrons_per_atom": 1.3, "centre_eV": -2.66, "lower_mark_eV": -3.7, "upper_mark_eV": -1.5}, "La 4f": {"electrons_per_atom": 0.2, "centre_eV": -1.83, "lower_mark_eV": -3.0, "upper_mark_eV": -0.9}, "O 2p": {"electrons_per_atom": 4.9, "centre_eV": -2.16, "lower_mark_eV": -3.3, "upper_mark_eV": -1.1}, "H 1s": {"electrons_per_atom": 1.3, "centre_eV": -2.16, "lower_mark_eV": -3.9, "upper_mark_eV": -0.6}}, "shares_within_0.3_eV_of_the_valence_band_top_percent": {"O 2p": 56, "H 1s": 32, "La 5d": 6, "La 4f": 3, "the rest": 3}, "shares_within_0.3_eV_of_the_conduction_band_bottom_percent": {"La 5d": 66, "La 4f": 20, "O 2p": 6, "H 1s": 3, "the rest": 5}, "shares_of_the_highest_filled_state_percent": {"O 2p": 57, "H 1s": 32, "La 5d": 5, "La 4f": 3, "the rest": 2}, "shares_of_the_lowest_empty_state_percent": {"La 5d": 70, "La 4f": 17, "O 2p": 5, "H 1s": 2, "the rest": 6}}, "ground_state": {"method": "r²SCAN", "program": "our DFT code", "energy_above_hull_meV_per_atom": 0, "magnetic_order": "none"}, "run_times": {"this_property": ["Our DFT code, r²SCAN single point with density of states (7 atoms, 7×7×7 k-mesh, 16×16×16 k-mesh for the density of states): 14 s on 16 vCPUs (AMD EPYC)."]}}